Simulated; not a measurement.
{"formula": "Sr11Ge4N6", "space_group": "P4/nbm", "property": "band gap", "method": {"name": "HSE06, without phonons or spin–orbit coupling, but for the values that name the coupling", "program": "dft"}, "structure": {"origin_choice": 2, "cell": {"a": 7.275, "c": 18.759}, "sites": [["Sr", "2a", 0.25, 0.25, 0], ["Sr", "4g", 0.25, 0.25, 0.2736], ["Sr", "8m", 0.0304, 0.9696, 0.1295], ["Sr", "8m", 0.0781, 0.9219, 0.5995], ["Ge", "2b", 0.25, 0.25, 0.5], ["Ge", "2c", 0.75, 0.25, 0], ["Ge", "4h", 0.75, 0.25, 0.2584], ["N", "4g", 0.25, 0.25, 0.144], ["N", "8m", 0.106, 0.894, 0.3166]], "relaxed_in": "r²SCAN", "starting_structure": "a measured one from the Crystallography Open Database"}, "values": {"band_gap_eV": 0.43, "gap_type": "direct", "valence_top_at": "Z", "conduction_bottom_at": "Z", "least_direct_gap_eV": 0.43, "band_gap_with_spin_orbit_eV": 0.39}, "ground_state": {"method": "r²SCAN", "program": "dft", "energy_above_hull_meV_per_atom": 8, "band_gap_eV": 0.33, "magnetic_order": "none"}, "notes_on_the_results": {"notes": ["The gap with spin–orbit coupling is HSE06's, less the 0.04 eV that the coupling takes from the gap in r²SCAN on this structure."], "on_the_method": {"known_error": "In our tests on 27 semiconductors to which it gave under 1 eV, HSE06 missed the measured gap by 0.2 eV on average."}}, "run_times": {"this_property": ["HSE06 single point with band energies (42 atoms, 8 k-points, bands at 4 k-points): 46 s on 32 vCPUs (AMD EPYC).", "r²SCAN+SOC single point with band energies (42 atoms, 16 k-points, with a search for the band edges over many further k-points): 77 s on 16 vCPUs (AMD EPYC).", "Together these used 45 vCPU-minutes.", "Of these, the runs added for a study of the band edges with spin–orbit coupling (methods run: r²SCAN+SOC) used 21 vCPU-minutes.", "A calculation may also rest on runs that weren't added for it."]}}